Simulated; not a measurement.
{"formula": "Ni9O10", "space_group": "P-1", "property": "band gap and magnetic moments under pressure", "method": {"name": "r²SCAN+U (U = 2.4 eV on Ni), from cells of slightly less and more volume with the shape and atoms relaxed, at 0 K", "program": "dft", "known_error": "In our tests of r²SCAN on nine mostly stiff crystals without moments, the gap's dE/d ln V was on average 1.0 eV from the measured one and its dE/dP 7 meV per GPa, though a soft crystal's error per GPa can be many times that, and those tests say nothing of a magnet's slopes."}, "notes": ["The remaining notes are on the crystal's structure and ground state.", "In our tests on oxides of divalent Mn or Ni, the gap in r²SCAN with a U was mostly too narrow, by up to 1.8 eV.", "r²SCAN+U can choose the wrong magnetic order, or give one to a crystal that really has none."], "caution": "Some of these results are doubtful; see the notes after them.", "values": {"gap_slope_with_pressure_meV_per_GPa": -1.3, "gap_slope_with_log_volume_eV": 0.24, "least_direct_gap_slope_with_log_volume_eV": 0.14, "log_moment_slope_with_log_volume": 0.3, "hydrostatic_bulk_modulus_GPa": 188}, "structure": {"cell": {"a": 5.072, "b": 5.848, "c": 6.625, "alpha": 102.81, "beta": 98.16, "gamma": 106.9}, "sites": [["Ni", "1a", 0, 0, 0], ["Ni", "2i", 0.1989, 0.8934, 0.392], ["Ni", "2i", 0.2031, 0.4035, 0.3935], ["Ni", "2i", 0.39, 0.7949, 0.7991], ["Ni", "2i", 0.4024, 0.3036, 0.8047], ["O", "2i", 0.1105, 0.9421, 0.7017], ["O", "2i", 0.1192, 0.4616, 0.6889], ["O", "2i", 0.3277, 0.8868, 0.1137], ["O", "2i", 0.3316, 0.3349, 0.1085], ["O", "2i", 0.4974, 0.2462, 0.5053]], "relaxed_in": "r²SCAN+U (U = 2.4 eV on Ni)", "starting_structure": "a calculated one from the Materials Project"}, "ground_state": {"method": "r²SCAN+U", "program": "dft", "energy_above_hull_meV_per_atom": 42, "band_gap_eV": 0.57, "magnetic_order": "antiferromagnetic"}, "notes_on_the_results": {"notes": ["With 2% less and more volume (steps of 0.02 in ln V), and the shape and atoms relaxed, in the same magnetic order, the pressure changes by +3.94 and −3.59 GPa, which is a bulk modulus of 188 GPa. Each 1% of volume changes a by 0.33%, b by 0.31% and c by 0.37%, and the angles too.", "The r²SCAN+U gap changes by −5 meV when squeezed and by +5 meV when stretched, so dE/d ln V is 0.24 eV and dE/dP is −1.3 meV per GPa.", "The least direct gap changes by −3 meV when squeezed and by +3 meV when stretched, so its dE/d ln V is 0.14 eV and its dE/dP is −0.8 meV per GPa.", "The integral of the spin density's size, which is 0.80 μB per atom, changes by −0.61% when squeezed and by +0.60% when stretched, so d ln m/d ln V is 0.30.", "A slope of under 1 eV in the volume is within the method's error, so even its sign is unsure."]}, "run_times": {"this_property": ["r²SCAN+U relaxation in a fixed cell, 9 runs (38 atoms, 128 k-points, spin-polarised): from 1.9 min (2 steps) to 5.8 min (6 steps) on 16 vCPUs (AMD EPYC), summing to 37 min.", "r²SCAN+U single point with band energies, 3 runs (38 atoms, 128 k-points, bands at 69 k-points, spin-polarised): 1.7 to 1.9 min each on 16 vCPUs (AMD EPYC), summing to 5.4 min.", "Together these used 11 vCPU-hours."]}}